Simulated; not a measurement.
{"formula": "V4ZnC3", "space_group": "P6_3/mmc", "property": "electric field gradients and quadrupole couplings", "method": {"name": "r²SCAN", "program": "dft", "known_error": "In our tests on 74 crystals, 83 quadrupole couplings of various elements lay typically 10% from the measured ones, and within 25% four times in five, though small ones can be far off."}, "notes": ["The gradients are for atoms at rest. Vzz is the tensor's principal value of largest size. A coupling is the size of eQVzz/h, for the isotope's tabulated quadrupole moment Q (Stone, IAEA, INDC(NDS)-0833, 2021). A site's number counts its element's sites in the structure's order."], "caution": "Some of these results are doubtful; see the notes after them.", "structure": {"cell": {"a": 2.908, "c": 22.619}, "sites": [["V", "4e", 0, 0, 0.1547], ["V", "4f", "1/3", "2/3", 0.0544], ["Zn", "2c", "1/3", "2/3", 0.25], ["C", "2a", 0, 0, 0], ["C", "4f", "1/3", "2/3", 0.6089]], "relaxed_in": "r²SCAN", "starting_structure": "a calculated one from the Open Quantum Materials Database"}, "values": {"sites": {"V1": {"Vzz_1e21_V_per_m2": 1.93, "asymmetry": 0.0, "Vzz_axis": "along c", "isotope": "51V", "quadrupole_coupling_size_MHz": 2.42, "highest_NQR_line_MHz": 0.519}, "V2": {"Vzz_1e21_V_per_m2": -1.09, "asymmetry": 0.0, "Vzz_axis": "along c", "isotope": "51V", "quadrupole_coupling_size_MHz": 1.37, "highest_NQR_line_MHz": 0.293}, "Zn": {"Vzz_1e21_V_per_m2": -5.55, "asymmetry": 0.0, "isotope": "67Zn", "quadrupole_coupling_size_MHz": 16.4, "highest_NQR_line_MHz": 4.92}, "C1": {"Vzz_1e21_V_per_m2": -0.29, "asymmetry": 0.0}, "C2": {"Vzz_1e21_V_per_m2": 0.24, "asymmetry": 0.0}}}, "ground_state": {"method": "r²SCAN", "program": "dft", "energy_above_hull_meV_per_atom": 47, "magnetic_order": "none"}, "notes_on_the_results": {"notes": ["By Löwdin's projections, V1's d orbitals hold 3.98 electrons, and dxy + dx²−y² − (dxz + dyz)/2 − dz² is −0.11, with z along the axis of Vzz; V2's d orbitals hold 3.79 electrons, and dxy + dx²−y² − (dxz + dyz)/2 − dz² is −0.03, with z along the axis of Vzz. These counts move charge from anions to cations, so they compare only between sites with like neighbours, and to about 0.03 electron. A positive imbalance makes Vzz more positive, but uneven p orbitals, which aren't counted, often outweigh it.", "At Zn, C1 and C2, a coarser mesh of k-points may change the gradient by up to a quarter, or by 0.04 × 10²¹ V/m² where it is small."]}, "run_times": {"this_property": ["r²SCAN single point with electric field gradients (16 atoms, 1,452 k-points): 12 s on 16 vCPUs (AMD EPYC).", "r²SCAN single point with electric field gradients (16 atoms, 867 k-points): 29 s on 4 vCPUs (AMD EPYC).", "r²SCAN single point (16 atoms, 867 k-points): 39 s on 4 vCPUs (AMD EPYC).", "Together these used 7.7 vCPU-minutes."]}}